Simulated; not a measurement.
{"step": "CH3OH* → CH3O* + H*", "covered_by": "acac*, 2 in the cell, or 1.3 a nm²", "abbreviations": {"acac": "acetylacetonate, C5H7O2"}, "face": "Rh(111)", "about": "Part of a network of reactions for the thermal atomic layer deposition of Rh on itself. The slab was cut from the crystal at rev-vdW-DF2's lattice (a = 3.811 Å), and is 6.6 Å thick, with its lowest 50% of atoms held. In rev-vdW-DF2's tests of this slab with Cl, CO and an adatom, a finer k-mesh than the energies' moved an energy of adsorption by up to 0.01 eV (0.6%), a wider cell (where the site was the same) by 0.04 eV (2.1%), and more held layers by 0.06 eV (3.0%), where the percentages are of those energies' mean size. The clean slab has no moment in rev-vdW-DF2, but r²SCAN+rVV10 has a magnetic state that is 3 meV an atom lower, which isn't used.", "method": "Plane-wave PAW DFT in our DFT code. rev-vdW-DF2 made the structures and vibrations, from starts that learned potentials proposed, and r²SCAN+rVV10, optB88-vdW and RPBE are single points on those structures. optB88-vdW is close kin to rev-vdW-DF2, so their agreement shows little. RPBE has no dispersion, so it binds large fragments too weakly, to the slab and to each other. A star marks what is adsorbed. Energies are electronic, with no zero-point energy unless they say so. PET-MAD ran with D3 dispersion. The slab is Rh100, with its lowest 50 atoms held, in a cell of 1.57 nm² by 25 Å, with a dipole correction. Its k-mesh is 2×2 shifted for structures and 3×3 for energies, which are extrapolated from a Gaussian smearing of 0.2 eV. Each energy had a search for lower electronic states. rev-vdW-DF2's also tested for a magnet, and the other methods have spin only where it found one. In a bond or a structure the slab's atoms are marked (s) and the layer's (l), and z is from the slab's highest atom under the layer alone. Atoms count as bonded within 1.22 times the sum of their covalent radii plus 0.1 Å, and hollows of different stacking aren't told apart. Wavenumbers are with the slab held still, so by the reduced mass the stretch of a bond to one of its atoms is too low, by up to about half where that atom is much the lighter. The layer is held still too, so the stretch of a heavy atom's bond to one of its light atoms can be several times too low. The layer's copies are spectators, and whatever the equation names is added to them. Every structure has that same count, which stay whole on the slab but are arranged anew, and its energy is taken against the layer alone, as its own search arranged it, which needn't be the lowest way. What is added can squeeze the spectators into the rest of a small cell, which can cost more than on a wide face at this coverage. Only a metal atom that is added, bare or in a complex, may bond to spectators, and not if one of its ligands is their like. Any other bond to one counts as another species, and so as another step. Whether such a layer would form, or last at a process's temperature, isn't tested here. Each reactant and product is at its lowest found, in a cell of its own with the whole layer.", "the_layer_alone_in_rev-vdW-DF2": {"copies_by_their_bonds": {"C to 1 Rh (×3); O to 1 Rh; O to 2 Rh": 2}}, "search": "The learned potential PET-MAD began 18 scans and 40 guesses with the bonds half made, tried tops in 64 further arrangements of the spectators, and refined the lowest. DFT tried 3 of its lowest paths, and a lower one may exist. Moves between sites, of the spectators too, are taken to be faster than the step.", "known_errors": ["Against 15 barriers of small molecules on Ru, Rh, Ir and NiAl, derived from measurements (three are those of functionals that match molecular beams, one of them RPBE), the mean absolute error was 0.41 eV (46% of the mean size) in rev-vdW-DF2, 0.50 (55%) in r²SCAN+rVV10, 0.35 (39%) in optB88-vdW and 0.16 (18%) in RPBE. On average rev-vdW-DF2 put the 7 from the gas 0.56 eV (77%) too low, the 5 splittings on the surface 0.29 eV (31%) too low and the 3 recombinations 0.28 eV (22%) too high. In rev-vdW-DF2, 29 differences between them of over 0.2 eV (0.87 on average) were 58% off, and 86% had the right sign. So rev-vdW-DF2 missed our pass mark (0.2 eV and 25%, with differences under 50% off and 85% right in sign). RPBE met it. Trends between faces are barely tested. No measured case had a halogen, a precursor or a large ligand, or was on Mo or a silicide.", "That check is of clean faces. Among spectators only two values were checked, water's binding among O on Ru and CO's barrier to burning among O on Rh (with 0.44 of a layer, against the measured 0.5), and the mean absolute error was 0.18 eV (20% of the mean size) in rev-vdW-DF2, 0.33 (37%) in r²SCAN+rVV10, 0.18 (21%) in optB88-vdW and 0.27 (30%) in RPBE. These are too few for a pass.", "A lower arrangement may exist. A fragment that is no step's reactant has seldom had such a start.", "Of 161 random states and tops on covered faces, a search twice as long from another seed found one lower by over 0.1 eV for 29 (18%), by 1.12 eV at most, and only a higher one for 25. It found one for 1 of the 2 that had none.", "In 14 random cases with no spin in the narrower cells, VASP's r²SCAN+rVV10 gave the saddles' heights over their two ends within 0.008 eV of this program's on average (1.0% of their mean size), and 0.04 eV at worst."], "outcome": "The top is a saddle that was converged on DFT's forces, with a negative curvature along its mode. DFT relaxations from its two sides gave the structures before and after it. Those could stop at 0.05 eV/Å, so either may be a shelf and no true minimum.", "top_above_the_reactants_eV": {"covered": {"rev-vdW-DF2": 0.92, "r²SCAN+rVV10": 0.98, "optB88-vdW": 0.97, "RPBE": 0.98, "range": "0.06 eV, 6% of their mean size (0.06 eV without RPBE)"}, "clean": {"rev-vdW-DF2": 0.81, "r²SCAN+rVV10": 0.86, "optB88-vdW": 0.85, "RPBE": 0.93}}, "top_above_the_free_molecule_eV": {"covered": {"rev-vdW-DF2": 0.09, "r²SCAN+rVV10": -0.03, "optB88-vdW": 0.06, "RPBE": 0.91, "range": "0.94 eV, 345% of their mean size (0.12 eV without RPBE)", "signs": "too near zero to tell"}, "clean": {"rev-vdW-DF2": 0.15, "r²SCAN+rVV10": 0.03, "optB88-vdW": 0.15, "RPBE": 0.91}}, "top_above_the_products_eV": {"covered": {"rev-vdW-DF2": 0.95, "r²SCAN+rVV10": 1.1, "optB88-vdW": 0.94, "RPBE": 0.74, "range": "0.36 eV, 39% of their mean size (0.16 eV without RPBE)"}, "clean": {"rev-vdW-DF2": 1.01, "r²SCAN+rVV10": 1.15, "optB88-vdW": 1.0, "RPBE": 0.89}}, "reaction_energy_eV": {"covered": {"rev-vdW-DF2": -0.04, "r²SCAN+rVV10": -0.12, "optB88-vdW": 0.03, "RPBE": 0.24, "range": "0.36 eV, 335% of their mean size (0.15 eV without RPBE)", "signs": "differ, but only by RPBE's"}, "clean": {"rev-vdW-DF2": -0.2, "r²SCAN+rVV10": -0.3, "optB88-vdW": -0.15, "RPBE": 0.04}}, "rise_of_the_top_from_the_clean_face_eV": {"rev-vdW-DF2": -0.06, "r²SCAN+rVV10": -0.06, "optB88-vdW": -0.08, "RPBE": 0.01, "range": "0.09 eV, of values near zero (0.02 eV without RPBE)", "signs": "too near zero to tell"}, "rates": {"about": "By transition-state theory, at kT/h over the highest in free energy of the top and the two sides, with no tunnelling, diffusion or count of equivalent paths. Where two fragments meet, a constant is per site, and is to be multiplied by both coverages. The adsorbate's atoms vibrate harmonically on a rigid slab, with imaginary modes and those under 50 cm⁻¹ raised to that, which understates the entropy of what is loosely bound. They leave out the layer's own vibrations and the entropy of its arrangements.", "°C": [200, 300, 400], "forward": {"rev-vdW-DF2_zero_point_change_to_the_top_eV": -0.24, "rev-vdW-DF2_prefactor_over_the_top_at_300_°C_per_s": "6.9e+12", "log10_rate_constant_per_s": {"rev-vdW-DF2": [5.5, 6.9, 7.8], "r²SCAN+rVV10": [4.9, 6.3, 7.4], "optB88-vdW": [5.0, 6.4, 7.5], "RPBE": [4.9, 6.3, 7.4], "range": [0.6, 0.6, 0.4], "range_without_RPBE": [0.6, 0.6, 0.4]}}, "backward": {"rev-vdW-DF2_zero_point_change_to_the_top_eV": -0.09, "rev-vdW-DF2_prefactor_over_the_top_at_300_°C_per_s": "2.8e+13", "log10_rate_constant_per_s": {"rev-vdW-DF2": [4.1, 5.8, 7.0], "r²SCAN+rVV10": [2.6, 4.6, 5.9], "optB88-vdW": [4.3, 6.0, 7.1], "RPBE": [6.4, 7.7, 8.6], "range": [3.8, 3.1, 2.7], "range_without_RPBE": [1.7, 1.4, 1.2]}}, "from_the_gas": {"about": "Of an ideal gas that is trapped at every collision, and then either leaves or takes this step, on 15 sites a nm². It assumes a free way to where the path begins, which may be a ready hole in the layer, so the real chance may be orders of magnitude lower.", "collisions_per_site_and_s_at_10_Pa": [14000.0, 13000.0, 12000.0], "log10_chance_per_collision_if_the_way_in_is_free": {"rev-vdW-DF2": [-3.1, -3.1, -3.0], "r²SCAN+rVV10": [-1.8, -2.0, -2.1], "optB88-vdW": [-2.8, -2.8, -2.8], "RPBE": [-11.8, -10.3, -9.2], "range": [10.0, 8.3, 7.1], "range_without_RPBE": [1.3, 1.1, 0.9]}}}, "in_rev-vdW-DF2": {"apart": {"CH3OH*": "O to 1 Rh", "CH3O*": "O to 3 Rh", "H*": "H to 3 Rh"}, "along_the_path": {"before": {"eV_against_the_top_on_the_structures_mesh": -0.77, "parting_O5–H6_Å": 0.98, "bonded": "O to 1 Rh"}, "top": {"eV_against_the_top_on_the_structures_mesh": 0.0, "parting_O5–H6_Å": 1.54, "bonded": "O to 1 Rh; H to 1 Rh"}, "after": {"eV_against_the_top_on_the_structures_mesh": -0.53, "parting_O5–H6_Å": 3.36, "bonded": "O to 1 Rh; H to 3 Rh"}}, "at_the_top": {"bonds_to_the_slab_Å": {"O5–Rh(s)": [2.07], "H6–Rh(s)": [1.72]}, "own_bonds_Å": {"C1–H2": 1.11, "C1–H3": 1.11, "C1–H4": 1.1, "C1–O5": 1.42}, "bader_charge_e": -0.28, "bader_charges_e": {"C1": 0.49, "H2": 0.01, "H3": 0.0, "H4": 0.01, "O5": -0.93, "H6": 0.13}, "work_function_eV": {"the_layer_alone": 4.63, "with_it": 4.56}, "wavenumbers_cm-1": "672i 62 92 177 211 281 386 675 919 1011 1105 1110 1388 1398 1405 2792 2895 2942", "to_the_nearest_spectators_Å": ["O5–H(l) 2.62", "H2–O(l) 2.71"], "structure_Å": "C1 0.00 0.00 2.69; H2 -0.98 -0.31 2.27; H3 0.02 1.10 2.74; H4 0.08 -0.42 3.70; O5 1.08 -0.48 1.91; H6 0.69 -1.76 1.14; Rh(s) 1.04 -0.10 -0.12; Rh(s) -0.33 -2.47 -0.05; H(l) 3.54 0.23 2.46; O(l) -1.83 -2.78 1.56"}}, "notes": ["Some of the clean face's values are from a cell of another width."], "doubts": ["The barrier to getting through the layer from the gas has no estimate here, and may be what limits this step."], "run_times": ["a search for a fragment's layers with the learned potential PET-MAD (226 atoms): 5,466 s on 16 vCPUs (AMD EPYC).", "anneals by molecular dynamics, and relaxations with a learned potential, and not DFT (128 atoms): 128 s on one shared H100.", "relaxations with a learned potential, and not DFT (128 atoms): 2 s on one shared H100.", "rev-vdW-DF2 relaxation of a slab in our DFT code, 4 runs (128 atoms): 183 to 239 s each on 16 vCPUs (AMD EPYC).", "rev-vdW-DF2 single point on a slab in our DFT code, with a search for lower electronic states, 4 runs (128 to 134 atoms): 55 to 1,066 s each on 16 vCPUs (AMD EPYC, Intel Xeon).", "a search for a fragment's poses with the learned potential PET-MAD (106 atoms): 303 s on 16 vCPUs (AMD EPYC).", "a search for a step's saddles with the learned potential PET-MAD, 2 runs (106 to 134 atoms): 1,226 to 2,962 s each on 16 vCPUs (Intel Xeon).", "a search for a fragment's poses among spectators with the learned potential PET-MAD (134 atoms): 820 s on 16 vCPUs (Intel Xeon).", "rev-vdW-DF2 search for a saddle and its ends in our DFT code, with the learned potential PET-MAD choosing the steps (134 atoms): 5,850 s on 16 vCPUs (Intel Xeon).", "r²SCAN+rVV10 single point on a slab in our DFT code, with a search for lower electronic states, 2 runs (128 to 134 atoms): 434 to 773 s each on 16 vCPUs (AMD EPYC, Intel Xeon).", "optB88-vdW single point on a slab in our DFT code, with a search for lower electronic states, 2 runs (128 to 134 atoms): 114 to 175 s each on 16 vCPUs (AMD EPYC, Intel Xeon).", "RPBE single point on a slab in our DFT code, with a search for lower electronic states, 2 runs (128 to 134 atoms): 96 to 148 s each on 16 vCPUs (AMD EPYC, Intel Xeon).", "rev-vdW-DF2 force constants of an adsorbate by finite differences in our DFT code (134 atoms): 1,963 s on 16 vCPUs (Intel Xeon)."]}